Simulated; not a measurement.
{"formula": "NaGaSiS4", "space_group": "Cmcm", "property": "relaxed structure and formation energy", "method": {"name": "r²SCAN", "program": "dft", "known_error": "On compounds other than oxides and halides in our tests, it missed measured formation enthalpies by 0.06 eV per atom and volumes by 1.6% on average. Its competing phases and elements may have used any of our builds. Put on one zero, their energies agreed within 0.13 meV per atom in nine of ten, but about one magnetic run in fifty ended in another state."}, "notes": ["A learned potential took the relaxation's first steps, and DFT finished it. No distortion of lower symmetry was looked for, except any that an order of spins or orbitals brings, so the crystal may be unstable against one.", "The hull is built from a list of measured and predicted phases of these elements, in the same method. Most of those were relaxed by a learned potential and then loosely by DFT, which in a few left the potential's cell as it was.", "A label such as S1 counts that element's sites, in the structure's order.", "Our list of phases has no other structure of this formula, so none was compared.", "The gap in r²SCAN is typically 20 to 30% too narrow, by our tests."], "values": {"formation_energy_eV_per_atom": -0.961, "energy_above_hull_meV_per_atom": 40, "cohesive_energy_eV_per_atom": 3.88, "band_gap_eV": 2.28, "gap_is_direct": false, "least_direct_gap_eV": 2.33, "density_g_per_cm3": 2.65, "volume_Å3_per_atom": 22.27, "magnetic_order": "none", "dimensions_of_bonding": 3, "is_polar": false, "nearest_neighbours_Å": {"Si–S": 2.13, "Ga–S": 2.29, "Na–S": 2.85}, "neighbours": {"Na": "6 S (4 at 2.85 and 2 at 2.87 Å) [NaS₆ octahedron, angles 77 to 103°]", "Ga": "4 S (2 at 2.29 and 2 at 2.30 Å) [GaS₄ tetrahedron, angles 91 to 114°]", "Si": "4 S (2 at 2.13 and 2 at 2.14 Å) [SiS₄ tetrahedron, angles 100 to 113°]", "S1": "1 Si at 2.13 Å, 1 Ga at 2.29 Å (Si–S–Ga 107°) and 1 Na at 2.87 Å", "S2": "1 Si at 2.14 Å, 1 Ga at 2.30 Å (Si–S–Ga 85°) and 2 Na at 2.85 Å"}, "shortest_distances_of_other_pairs_Å": {"Ga–Si": 3.0, "Na–Na": 3.54}, "lowest_mixture_of_other_formulas": [{"formula": "Na2Ga2SiS6", "space_group": "Fdd2", "share_of_atoms": 0.786, "formation_energy_eV_per_atom": -1.067, "structure_is_by_analogy": true}, {"formula": "SiS2", "space_group": "Ibam", "share_of_atoms": 0.214, "formation_energy_eV_per_atom": -0.759, "structure_is_from": "the Materials Project"}], "energy_above_that_mixture_meV_per_atom": 40}, "structure": {"cell": {"a": 7.732, "b": 11.374, "c": 7.089}, "sites": [["Na", "4a", 0, 0, 0], ["Ga", "4c", 0, 0.3692, 0.25], ["Si", "4c", 0, 0.6325, 0.25], ["S", "8f", 0, 0.2523, 0.5124], ["S", "8g", 0.2112, 0.5111, 0.25]], "relaxed_in": "r²SCAN", "before_relaxation": {"source": "a calculated one from the Alexandria database", "space_group": "Cmcm", "cell": {"a": 7.829, "b": 11.552, "c": 7.14}, "sites": [["Na", "4a", 0, 0, 0], ["Ga", "4c", 0, 0.3704, 0.25], ["Si", "4c", 0, 0.6316, 0.25], ["S", "8f", 0, 0.254, 0.513], ["S", "8g", 0.2101, 0.5115, 0.25]]}}, "notes_on_the_results": {"notes": ["Through its 6 S, Na shares edges with 2 Na, and corners with 6 Ga and 6 Si. Through its 4 S, Ga shares an edge with 1 Si, and corners with 6 Na and 2 Si. Through its 4 S, Si shares an edge with 1 Ga, and corners with 6 Na and 2 Ga.", "The formation energy is relative to bcc Na, α-Ga, diamond Si and orthorhombic S₈.", "No moments survive from a start with parallel spins.", "The band gap is indirect, from the zone-boundary point k = (0, 1, 0) to Γ. The least direct gap lies at Γ. Here k is in the reciprocal axes of the conventional cell."]}, "run_times": {"relaxation_and_ground_state": ["The learned potential PET-MAD, first guess at the structure, which DFT may not use (14 atoms): 15 s on 4 vCPUs (AMD EPYC).", "r²SCAN single point, 2 runs (14 atoms): 14 s (36 k-points, spin-polarised) and 24 s (128 k-points) on 4 vCPUs (Intel Xeon).", "r²SCAN relaxation (14 atoms, 36 k-points, 5 steps): 29 s on 4 vCPUs (Intel Xeon).", "r²SCAN single point with band energies (14 atoms, 36 k-points, bands at 55 k-points): 13 s on 16 vCPUs (Intel Xeon).", "r²SCAN single point with band energies (14 atoms, 36 k-points, bands at 26 k-points): 18 s on 4 vCPUs (Intel Xeon).", "Together these used 10 vCPU-minutes."]}}